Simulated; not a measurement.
{"formula": "Sc2Ni12Ge7", "space_group": "P-6", "property": "plasma frequency and Fermi velocity", "method": {"name": "r²SCAN", "program": "The DFT code and BoltzTraP2 26.3.1", "known_error": "In our tests on 28 metals, its plasma frequencies missed the measured ones by 13% in the median and were mostly too high, most of all in the magnets Fe and FeSn, at 1.7 and 2.6 times the measured."}, "notes": ["BoltzTraP2 interpolated the bands from 646 irreducible k-points. The sums over the Fermi surface are at 300 K, without spin–orbit coupling. The plasma frequency is Drude's, unscreened. All electrons are taken to have one mean free path λ, which isn't calculated. Correlations that make electrons heavier are left out."], "values": {"plasma_frequency_eV": 2.11, "rms_fermi_velocity_1e5_m_per_s": 2.48, "resistivity_times_mean_free_path_1e-16_ohm_m2": 29.0, "lowest_plasma_frequency_eV": 1.85, "highest_plasma_frequency_eV": 2.56, "resistivity_times_mean_free_path_along_best_axis_1e-16_ohm_m2": 21.9, "resistivity_times_mean_free_path_along_worst_axis_1e-16_ohm_m2": 34.5}, "structure": {"cell": {"a": 9.341, "c": 3.611}, "sites": [["Sc", "1a", 0, 0, 0], ["Sc", "1d", "1/3", "2/3", 0.5], ["Ni", "3j", 0.1075, 0.3877, 0], ["Ni", "3j", 0.3867, 0.2113, 0], ["Ni", "3k", 0.0459, 0.7624, 0.5], ["Ni", "3k", 0.5429, 0.1172, 0.5], ["Ge", "1e", "2/3", "1/3", 0], ["Ge", "3j", 0.0738, 0.6139, 0], ["Ge", "3k", 0.254, 0.0387, 0.5]], "relaxed_in": "r²SCAN", "starting_structure": "a calculated one from the Alexandria database"}, "ground_state": {"method": "r²SCAN", "program": "dft", "energy_above_hull_meV_per_atom": 0, "magnetic_order": "none"}, "notes_on_the_results": {"notes": ["The plasma frequency is 1.85 eV in the ab plane and 2.56 along c, with a root mean square of 2.11. On their own k-mesh, these sums have 0.36 states per eV and atom at the Fermi level.", "The resistivity times λ is 34.5 × 10⁻¹⁶ Ω m² in the ab plane and 21.9 along c, with a harmonic mean of 29.0."]}, "run_times": {"this_property": ["r²SCAN single point with band energies, 8 runs (21 atoms, 275 k-points): from 18 s (bands at 35 k-points) to 72 s (bands at 320 k-points) on 16 vCPUs, summing to 6.7 min.", "BoltzTraP2, band interpolation and Boltzmann transport, 4 runs (21 atoms, 10 bands): from 2 s (90 irreducible k-points) to 4 s (646 irreducible k-points) on 4 vCPUs (AMD EPYC), summing to 13 s.", "Together these used 1.8 vCPU-hours."]}}